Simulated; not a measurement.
{"formula": "VMoPt4", "space_group": "Pmmm", "property": "magnetic moments under pressure", "method": {"name": "r²SCAN, from cells of slightly less and more volume with the shape and atoms relaxed, at 0 K", "program": "dft", "known_error": "In our tests of r²SCAN on three strongly magnetic metals, the net moment's fall with pressure was within 12% of the measured one in two of them, but three times too small in YFe₂, and in 29 crystals whose d ln m/d ln V was 1 or more, another meta-GGA found no magnetic order in half, and typically differed by a factor of two in the rest."}, "notes": ["The values leave out spin–orbit coupling."], "caution": "The crystal's structure or ground state is in some doubt; see the notes after the results.", "structure": {"cell": {"a": 2.747, "b": 3.898, "c": 8.318}, "sites": [["V", "1a", 0, 0, 0], ["Mo", "1h", 0.5, 0.5, 0.5], ["Pt", "2q", 0, 0, 0.3355], ["Pt", "2t", 0.5, 0.5, 0.1613]], "relaxed_in": "r²SCAN", "starting_structure": "a calculated one from the Open Quantum Materials Database"}, "values": {"log_moment_slope_with_log_volume": 3.62, "hydrostatic_bulk_modulus_GPa": 268}, "ground_state": {"method": "r²SCAN", "program": "dft", "energy_above_hull_meV_per_atom": 0, "magnetic_order": "antiferromagnetic"}, "notes_on_the_results": {"notes": ["With 2% less and more volume (steps of 0.02 in ln V), and the shape and atoms relaxed, in the same magnetic order, the pressure changes by +5.63 and −5.07 GPa, which is a bulk modulus of 268 GPa. Each 1% of volume changes a by 0.35%, b by 0.30% and c by 0.35%.", "The integral of the spin density's size, which is 0.24 μB per atom, changes by −7.26% when squeezed and by +7.23% when stretched, so d ln m/d ln V is 3.62.", "The remaining notes are on the crystal's structure and ground state.", "Only some starts reach its moments, and DFT often gives such a metal moments that the real one lacks, so this one's may not be real."]}, "run_times": {"this_property": ["r²SCAN relaxation in a fixed cell, 8 runs (12 atoms, 495 k-points, spin-polarised): from 25 s (1 step) to 45 s (2 steps) on 16 vCPUs (AMD EPYC), summing to 4.8 min."]}}